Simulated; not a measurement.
{"formula": "Sr3Al2P4", "space_group": "Pnnm", "property": "band gap under pressure", "method": {"name": "r²SCAN+rVV10, from cells of slightly less and more volume with the shape and atoms relaxed, at 0 K", "program": "dft", "known_error": "In our tests of r²SCAN on nine mostly stiff crystals without moments, the gap's dE/d ln V was on average 1.0 eV from the measured one and its dE/dP 7 meV per GPa, though a soft crystal's error per GPa can be many times that."}, "caution": "Some of these results are doubtful; see the notes after them.", "values": {"gap_slope_with_pressure_meV_per_GPa": -15.0, "gap_slope_with_log_volume_eV": 0.76, "least_direct_gap_slope_with_log_volume_eV": 0.74, "hydrostatic_bulk_modulus_GPa": 50.5}, "structure": {"cell": {"a": 6.997, "b": 15.766, "c": 4.081}, "sites": [["Sr", "2a", 0, 0, 0], ["Sr", "4g", 0.3006, 0.2038, 0], ["Al", "4g", 0.1176, 0.421, 0], ["P", "4g", 0.2203, 0.5649, 0], ["P", "4g", 0.2718, 0.8446, 0]], "relaxed_in": "r²SCAN+rVV10", "starting_structure": "a guess, made by putting other elements into another crystal's structure, and relaxing or resizing it with learned potentials"}, "ground_state": {"method": "r²SCAN+rVV10", "program": "dft", "energy_above_hull_meV_per_atom": 29, "band_gap_eV": 1.07, "magnetic_order": "none"}, "notes_on_the_results": {"notes": ["With 2% less and more volume (steps of 0.02 in ln V), and the shape and atoms relaxed, the pressure changes by +1.05 and −0.97 GPa, which is a bulk modulus of 50.5 GPa. Each 1% of volume changes a by 0.65%, b by 0.15% and c by 0.20%.", "The r²SCAN+rVV10 gap changes by −16 meV when squeezed and by +14 meV when stretched, so dE/d ln V is 0.76 eV and dE/dP is −15.0 meV per GPa.", "The least direct gap changes by −16 meV when squeezed and by +14 meV when stretched, so its dE/d ln V is 0.74 eV and its dE/dP is −14.6 meV per GPa.", "A slope of under 1 eV in the volume is within the method's error, so even its sign is unsure.", "The remaining notes are on the crystal's structure and ground state.", "The crystal lies 29 meV per atom above another structure of this formula, one from the Materials Project in space group C2/c.", "At its size, the gap in r²SCAN+rVV10 is typically 20 to 40% too narrow, by our tests, and can be under half the real one."]}, "run_times": {"this_property": ["r²SCAN+rVV10 relaxation in a fixed cell, 6 runs (18 atoms, 100 k-points): from 11 s (1 step) to 21 s (4 steps) on 16 vCPUs (AMD EPYC), summing to 95 s.", "r²SCAN+rVV10 single point with band energies, 3 runs (18 atoms, 24 k-points, bands at 36 k-points): 9 to 11 s each on 16 vCPUs (AMD EPYC), summing to 29 s.", "Together these used 33 vCPU-minutes."]}}